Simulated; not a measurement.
{"film": "amorphous In–Ga–Zn oxide (In:Ga:Zn = 4:1:1)", "defect": "an oxygen vacancy", "method": "Plane-wave PAW DFT in VASP 6.6.1, with the potentials In_d, Ga_d_GW, Zn, O and H, at 450 eV, in a periodic amorphous cell of about 72 metal atoms, made self-consistent at the one k-point (¼, ¼, ¼). Each run begins with a rough one in PBEsol, which in a charged cell gives a BRMIX warning, as it starts from neutral atoms. Every run is a single point at a structure that r²SCAN relaxed in our DFT code, in a cell that a learned potential had quenched. A defect's structure is a minimum from a search about one site. It needn't be the lowest there, nor its charge the stable one. The cell has one defect for about 100 O, and a uniform background cancels any charge. Its O are matched to the perfect film's by the least movement, which also names any vacant site, and a distance from the defect is from the nearest of that site and its H. r²SCAN and LAK are meta-GGAs, and HSE06 is a screened hybrid. A shift is a core electron's binding energy, as XPS sees it, less its element's mean in the perfect cell. An initial-state shift has no hole, and is that of the depth of r²SCAN's 1s level, for the metals too. A shift with the hole comes from the cost in total energy of taking an electron from one atom's O 1s, In 3d, Ga 2p or Zn 2p shell and out of the cell, while the valence electrons relax, without spin, and the atoms and the other core electrons are held. That cost less the 1s level's depth is set against its mean over eight O, or two atoms of that metal, drawn at random from the perfect cell, and the difference is added to the initial-state shift. A defect's cell is aligned with the perfect one on the levels of the half of the atoms that lie furthest from the defect. The atoms described are any hydroxyl's O, the nearest metal to any H on metal and, where electrons are trapped, the nearby metal or pair of metals whose spheres gain most s electrons in r²SCAN. Beside an H, those must also match the metals that hold the electrons in our DFT code. If that leaves no O or no metal, the most changed one is added, which is that within 4 Å whose 1s level the defect moves most, up or down. In, Ga and Zn count as bonded to O within 2.65, 2.35 and 2.5 Å, and to H within 2.45, 2.2 and 2.25, and H to O within 1.3.", "film's_making": "The film is modelled by 7 cubic, periodic and stoichiometric cells of 174 atoms, with no surface and no hydrogen of their own. A learned potential cooled each from a melt, at 10 K/ps from 1,900 to 700 K, at no pressure. 1 more of this film's cells was dropped for beginning to crystallise. r²SCAN relaxed the cells to zero pressure, though a cube keeps a shear stress of about 1 GPa, and aged them: it put a vacancy (neutral, and +2) or a proton at each O, or a hydride beside each metal atom, relaxed, undid that and relaxed again, and kept any form that was over 0.04 eV lower with no O–O or metal–metal bond. A wider search can still find lower ones. A sputtered or ALD film isn't made so, and its structure may differ.", "known_errors": "An initial-state shift can have the wrong sign beside a defect: in our first 450 or so defects, r²SCAN's hole added 0.4 to 1.0 eV at a hydroxyl, and took 0.3 to 1.0 eV from a metal with trapped electrons, 0.2 ± 0.1 from a hydride's metal and 0.1 ± 0.2 from an O beside a vacancy. Beside a charged defect that was alone, with no free carriers, the shifts would be roughly 0.2 eV higher for each positive charge and lower for each negative one, which can be 100% of them, and that isn't added. The few drawn atoms leave the zero of the shifts with a hole unsure by about 0.04 eV, or 8% of a shift of 0.5 eV. In five defects' cells, a cutoff of 600 eV or four k-points moved r²SCAN's shifts by at most 0.01 eV, or 2% of their mean size. Between gases, such shifts were within about 5% of those of PySCF with all electrons, though each metal had only two or three gases. No larger cell was tried, and no second code has repeated a film.", "lab_check": "Against hydroxyls' measured O 1s shifts in eight crystalline hydroxides and oxyhydroxides, r²SCAN's were 14% (0.16 eV) off on average, mostly too small, which passes our bar of 25%. LAK's and HSE06's were 12% off. In amorphous InGaZnO₄, ZnGa₂O₄ and ZnAl₂O₄, seven separations of O 1s from a metal's line, less the same in that metal's own oxide, were 92% (0.23 eV) off in r²SCAN, which misses that bar, though the sources themselves scatter by 0.1 to 0.3 eV. The shifts of metal–metal bonds in GaSe and InSe had the right sign and were 33% too small, but are too few for a test. No shift at a vacancy or a hydride was checked.", "series": "XPS shifts: oxygen vacancies in amorphous In–Ga–Zn oxide (In:Ga:Zn = 4:1:1)", "cell": {"name": "cell 5, site 165", "atoms_with_no_defect": "In48 Ga12 Zn12 O102", "side_Å": 13.17, "film's_density_g/cm³": 6.37}, "charge": "0", "metals_about_the_vacant_site_in_the_perfect_film": "In4", "atoms_within_4_Å_of_the_defect_or_described_below,_by_their_numbers_in_this_cell,_xyz_in_Å": "the vacant site: 0.00 0.00 0.00; In 20: -0.21 1.30 -1.35; In 43: 1.00 -1.36 -1.34; In 17: -1.66 -0.33 1.51; In 30: 1.11 1.82 1.68; O 138: -0.90 1.51 2.25; O 146: 2.46 1.78 0.12; O 140: 0.12 -0.34 -3.05; O 85: -0.13 3.09 -0.06; O 127: 1.79 0.10 2.59; O 88: 2.62 -1.80 0.05; O 153: -2.95 1.25 0.40; O 76: -0.70 -1.40 2.99; O 116: -3.02 -1.62 0.57; O 124: -0.55 -2.93 -1.92; O 141: 2.79 -0.14 -2.27; O 152: -1.84 1.75 -2.60; O 102: 1.26 2.39 -2.52; In 24: -1.97 3.08 1.21; In 26: 3.86 0.35 -0.59; In 25: 3.06 -1.45 2.10", "about_this_form": ["In r²SCAN this form's highest filled level lies 0.3 to 0.7 eV under the conduction edge. "], "atoms": [{"line": "O 1s of atom 140", "is": "the most changed O within 4 Å", "neighbours_(and_how_many_O_each_metal_has)": "In at 2.10 Å (6 O), In at 2.13 Å (6 O), In at 2.18 Å (5 O), In at 2.39 Å (4 O)", "from_the_defect_Å": 3.07, "in_the_perfect_film": "In at 2.12 Å (6 O), In at 2.16 Å (6 O), In at 2.17 Å (6 O), In at 2.26 Å (5 O)", "moved_from_there_Å": 0.21, "initial-state_shift_in_r²SCAN_eV": -0.18, "of_which_the_change_from_the_perfect_film_eV": -0.28, "shift_with_the_hole_eV": {"r²SCAN": -0.47, "LAK": -0.5, "HSE06": -0.51}}, {"line": "In 3d of atom 20", "is": "a metal with a share of the trapped electrons", "neighbours": "O at 2.10, 2.18, 2.21 and 2.39 Å; nearest metal In at 2.92 Å", "from_the_defect_Å": 1.88, "in_the_perfect_film": "O at 2.06, 2.11, 2.14, 2.14 and 2.26 Å; nearest metal In at 3.17 Å", "moved_from_there_Å": 0.24, "s_electrons_gained_in_r²SCAN": 0.1, "initial-state_shift_in_r²SCAN_eV": 0.47, "of_which_the_change_from_the_perfect_film_eV": 0.24, "shift_with_the_hole_eV": {"r²SCAN": -0.25, "LAK": -0.22, "HSE06": -0.3}}, {"line": "In 3d of atom 43", "is": "a metal with a share of the trapped electrons", "neighbours": "O at 2.13, 2.18, 2.19, 2.28 and 2.36 Å; nearest metal In at 2.92 Å", "from_the_defect_Å": 2.16, "in_the_perfect_film": "O at 2.13, 2.15, 2.15, 2.16, 2.27 and 2.35 Å; nearest metal In at 3.17 Å", "moved_from_there_Å": 0.08, "s_electrons_gained_in_r²SCAN": 0.06, "initial-state_shift_in_r²SCAN_eV": 0.36, "of_which_the_change_from_the_perfect_film_eV": 0.28, "shift_with_the_hole_eV": {"r²SCAN": -0.25, "LAK": -0.26, "HSE06": -0.27}}], "other_atoms_within_4_Å": {"columns": "the atom (and its neighbours), its distance from the defect in Å, its initial-state shift in r²SCAN, and the change in that from the perfect film, in eV", "rows": ["In 17 (5 O, was 6 O) 2.27 0.32 0.46", "In 30 (5 O, was 6 O) 2.71 -0.11 0.20", "O 138 (In3Zn) 2.86 0.06 0.27", "O 146 (In3) 3.03 -0.17 0.11", "O 85 (In4Zn) 3.10 0.19 -0.05", "O 127 (In3) 3.16 -0.45 0.10", "O 88 (In4, was In3) 3.18 0.19 0.09", "O 153 (In4) 3.23 0.07 0.08", "O 76 (In3) 3.37 -0.38 0.14", "O 116 (In4) 3.48 0.13 0.07", "O 124 (In4) 3.55 0.16 -0.06", "O 141 (In4) 3.60 -0.20 -0.07", "O 152 (In2Ga) 3.64 -0.10 -0.16", "O 102 (In4) 3.70 0.00 -0.16", "In 24 (6 O) 3.85 -0.22 0.06", "In 26 (6 O, was 5 O) 3.92 0.10 0.00", "In 25 (5 O) 3.99 -0.10 0.06"]}, "initial-state_shifts_in_r²SCAN_of_the_cell's_101_O": {"mean_change_from_the_perfect_film_of_the_13_within_4_Å_eV": 0.01, "greatest_eV": {"here": 0.84, "at_the_same_sites_in_the_perfect_film": 0.86}, "number_over_+0.8_eV": {"here": 1, "at_the_same_sites_in_the_perfect_film": 1}}, "mean_seconds_for_one_hole_on_16_vCPUs,_with_the_last_two_starting_from_r²SCAN's_orbitals": {"the start in PBEsol": 285, "r²SCAN": 477, "LAK": 608, "HSE06": 3098}, "run_times": ["r²SCAN ground state, with core levels and field gradients, in VASP, 2 runs (173 to 174 atoms): 583 to 792 s each on 16 vCPUs (AMD EPYC).", "single points with a core hole in r²SCAN, then LAK, then HSE06, in VASP, 3 runs (173 atoms): 3,360 to 5,080 s each on 16 vCPUs (AMD EPYC, Intel Xeon).", "LAK ground state, with core levels and field gradients, in VASP (173 atoms): 1,012 s on 16 vCPUs (AMD EPYC).", "HSE06 ground state, with core levels and field gradients, in VASP (173 atoms): 3,040 s on 16 vCPUs (AMD EPYC)."]}